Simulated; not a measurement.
{"formula": "Pt8Zn2Ga", "space_group": "C2/m", "property": "orbital make-up of the electronic states", "method": {"name": "r²SCAN, with Löwdin's projections of the states", "program": "our DFT code", "known_error": "In our tests on 61 crystals, our DFT code and VASP agreed within 0.05 eV on a centre and 1 point on a share nine times in ten, but another choice of orbitals often changes a share by 10 to 60% of itself, and typically moves a centre by 0.1 eV, or by 0.3 for an early metal's d and 0.7 for a metal's p."}, "notes": ["Our DFT code projects the states on free atoms' orbitals, made orthogonal by Löwdin's method, and our own script averages over energy, so counts and shares are approximate.", "A shell's centre is the mean energy of the middle 80% of its filled states, over all its element's atoms, and its marks are the means around their 10% and 90% points. Its count includes its share of the bonds, so a formally empty shell has one too.", "In our tests against measurement (in arXiv:1505.05245 and arXiv:2007.11150), r²SCAN put the d states of Zn and Cd 1.6 to 3.2 eV too high.", "Energies are from the Fermi level, and states are counted down to −12 eV, or −17 for Zn 3d, Ga 4s and Ga 4p. A shell may have gaps between its marks, so its centre is a mean and needn't be a level. Weight in a distant band can pull a mark far out, and the centre too.", "Densities of states are of both spins, and are converged to about 5%, except beside narrow peaks and in dips. Those at the Fermi level are averaged over about 0.1 eV, so beside a steep edge they take in its tail.", "The rest of the states lies in shells that aren't named, such as most elements' outer s, or in no orbital, as between the atoms. Most metals' empty p shells aren't projected on, so their neighbours' counts and shares take in part of that weight.", "These states are calculated without spin–orbit coupling, which would split Pt 5d."], "structure": {"cell": {"a": 13.825, "b": 4.014, "c": 6.123, "beta": 105.59}, "sites": [["Pt", "4i", 0.0951, 0, 0.4529], ["Pt", "4i", 0.1765, 0, 0.9232], ["Pt", "4i", 0.3547, 0, 0.7973], ["Pt", "4i", 0.4546, 0, 0.2714], ["Zn", "4i", 0.2758, 0, 0.3544], ["Ga", "2a", 0, 0, 0]], "relaxed_in": "r²SCAN", "starting_structure": "a calculated one from the Alexandria database"}, "values": {"filled_shells": {"Pt 5d": {"electrons_per_atom": 9.1, "centre_eV": -3.39, "lower_mark_eV": -6.0, "upper_mark_eV": -1.0}, "Zn 3d": {"electrons_per_atom": 10.0, "centre_eV": -7.36, "lower_mark_eV": -7.7, "upper_mark_eV": -6.1}, "Ga 4s": {"electrons_per_atom": 1.2, "centre_eV": -7.68, "lower_mark_eV": -9.9, "upper_mark_eV": -2.1}, "Ga 4p": {"electrons_per_atom": 2.3, "centre_eV": -4.84, "lower_mark_eV": -7.9, "upper_mark_eV": -1.4}}, "states_at_the_fermi_level_per_eV_per_atom": 0.7, "mean_states_per_eV_per_atom_in_ranges_from_the_fermi_level": {"−1.5 to 0 eV": 0.87, "−0.3 to 0 eV": 0.56, "0 to 0.3 eV": 0.56, "0 to 1.5 eV": 0.4}, "shares_at_the_fermi_level_percent": {"Pt 5d": 87, "Ga 4p": 3, "Ga 4s": 1, "the rest": 10}, "states_at_the_fermi_level_per_eV_per_atom_of_its_element": {"Pt 5d": 0.83, "Zn 3d": 0.011, "Ga 4s": 0.058, "Ga 4p": 0.2}}, "ground_state": {"method": "r²SCAN", "program": "our DFT code", "energy_above_hull_meV_per_atom": 69, "magnetic_order": "none"}, "notes_on_the_results": {"notes": ["Within 1.5 eV of the Fermi level the density of states, per eV and atom and averaged over about 0.1 eV, is highest (1.13) at the lower end of that range. Within 1.5 eV of the Fermi level it is lowest (0.28) at +1.45 eV."]}, "run_times": {"this_property": ["Our DFT code, r²SCAN single point with density of states (11 atoms, 486 k-points, 3,179-point k-mesh for the density of states): 58 s on 16 vCPUs (AMD EPYC)."]}}